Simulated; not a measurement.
{"defect": "interstitial O", "place": "1.2 Å from the electrode's outer plane at interface 1", "stack": "amorphous HfO₂ between W(110) electrodes", "series": ["Interstitial O, in a stack of amorphous HfO₂ between W(110) electrodes, by its depth", "Interstitial O at the interface, for amorphous HfO₂ between electrodes, by the electrode", "Interstitials at interface 1, in a stack of amorphous HfO₂ between W(110) electrodes, by the element"], "model": "The clean cell has 236 atoms and an area of 114 Å², with sides of 10.4 and 11.0 Å. It repeats the electrode and the oxide with no vacuum, so it's a shorted capacitor with two interfaces, whose outer planes of metal are 19.4 Å apart. The electrode is 5 atomic planes of bcc W(110). It has r²SCAN's lattice. The oxide has its exact formula, with no further oxygen for the electrode. So thin a glass lies partly in layers along the electrodes. In r²SCAN this glass's bands lie about 0.3 eV lower in its middle than near its faces, which a charged defect feels, and which the given edges average out. The learned potential PET-MAD melted the oxide and cooled it over 19 ps to its bulk's density, with springs that kept the electrode whole and the layers from mixing. r²SCAN took one of 2 such stacks, in which less space charge was frozen than in the lowest, moved oxygen between its faces and its middle to let out a frozen charge, tried 56 local disturbances on it (none of the last round lowered it by over 0.06 eV), and relaxed its atoms and period. It is one model, and a real interface has many structures. A barrier comes from a straight line through the oxide's inner potentials, extended towards the metal, though in a glass they can bend. ", "method": "Plane-wave PAW DFT, with waves that fade out about a cutoff of 510 eV and end at 561, a shifted 2×2×1 k-mesh and 0.2 eV of Gaussian smearing, extrapolated to none. The meta-GGA r²SCAN relaxed all the atoms. The screened hybrid HSE06, the meta-GGA LAK and the GGA PBEsol are single points on its structures. Each functional's last run had a search for lower electronic states, and a free spin unless a note says otherwise. A hybrid gives the oxide the widest gap of these, and is the least suited to the metal. The learned potential PET-MAD tried it in 14 voids of this region, and relaxed 30 more starts around the best. r²SCAN relaxed 5 of the resulting forms. Before r²SCAN's lowest form was chosen, another learned potential relaxed 64 distortions of the best so far, and r²SCAN relaxed 3 of the new forms that it gave. The lattice is the clean stack's. Every formation energy includes r²SCAN's step to a 4×4×1 mesh, which is +0.00 eV. The oxide's band edges are its bulk's in the same functional, lined up by the potential at its inner atoms. A glass's lie in the tails of its bands. The cell is neutral, so any charge on the defect comes from the electrodes, whose Fermi level sets it. Every value is for this cell's 8.8 × 10¹³ defects per cm², with no correction to a lone defect. Inside the oxide that density favours smaller charges, lowers a positive defect's levels and raises a negative one's. No value has vibrations or temperature.", "known_errors": "Against 10 measured barriers for electrons, in stacks with stoichiometric interfaces, HSE06 was 1.34 eV off on average (42% of their size), mostly too low. That failed our check, as it did no better between like cases than predicting no change. Against 8 measured barriers for electrons, in stacks with oxidised interfaces, HSE06 was 0.80 eV off on average (25% of their size), mostly too low. That failed our check, as it did no better between like cases than predicting no change. A defect's shift of the barrier had the measured sign in 9 of 9 cases in HSE06, as a median over sites, though 7 of those medians were under 0.1 eV. No formation energy or size of a shift was checked. Where this model's barriers differ from a real gate's, a defect inside the oxide can take another charge there, and its energy differs by about its charge times that. In r²SCAN, doubling the cell's area (at one k-point) lowered the formation energies of charged defects inside the oxide by 0.07 to 0.21 eV in HfO₂ (four cases, averaging 3.5% of their mean size) and by 0.4 to 0.5 eV in SiO₂ (three, 23%). It moved two in amorphous Al₂O₃ by −0.1 and +0.7 eV, the second of which had rebuilt the small cell's glass, and two at an interface by up to 0.06 eV. A harder search, from other random starts, agreed within 0.02 eV in 22 of 23 sampled cases, and lowered one O vacancy in a glass by 1.4 eV (23%). Both used only PET-MAD. Further starts from another learned potential lowered 5 of 50 cases by over 0.1 eV, by a median of 0.4 eV (19%) and up to 4.8, and the method says whether this case had those. No search annealed, so a lower form can still be missed, above all in a glass.", "notes": ["In r²SCAN the bonding also changed over 5 Å from the defect (Hf139–O197), which is particular to this model, and the bands' shifts include that dipole. Atoms there moved by up to 0.8 Å, so in another cell the energy could differ by half an eV or more."], "conventions": "A formation energy exchanges atoms with O₂ molecules. Edges and peaks count from the Fermi level, and the near atoms' places from the defect, with z rising through the oxide from interface 1 to 2. The barrier runs from the Fermi level to the oxide's conduction edge. The bands' shift fades towards a far electrode because the two are shorted. The barrier's shift follows that of the bands back to the nearer interface, and a positive one raises the electrode's effective work function. A peak is one in the density of Kohn–Sham states on the oxide's atoms near the defect, between −5 and +2.8 eV, and isn't a charge transition level. An orbital of both spins that lay wholly on those atoms would count as two states.", "formation_energy_eV": {"HSE06": -4.37, "LAK": -4.3, "r²SCAN": -4.51, "PBEsol": -4.51}, "electron_barrier_of_the_clean_interface_eV": {"HSE06": 1.6, "LAK": 1.29, "r²SCAN": 1.22, "PBEsol": 1.01}, "shift_of_that_barrier_eV": {"HSE06": 0.03, "LAK": 0.03, "r²SCAN": 0.03, "PBEsol": 0.03}, "agreement_of_the_functionals": {"formation_energy": "the same sign in all, with a spread of 0.21 eV, or 5% of its mean size", "shift_of_the_barrier": "the same sign in all, with a spread of 0.00 eV"}, "relaxed_structure": {"r²SCAN": {"bonds_angstrom": {"O237": {"W69": 2.03, "W70": 2.11, "Hf192": 2.13, "W66": 2.19}}, "new_bonds_between_host_atoms_angstrom": {"W73–O197": 2.23, "W74–O82": 2.24}, "broken_bonds_angstrom": {"W68–O82": 3.67, "Hf139–O197": 3.25}, "largest_move_of_a_host_atom_angstrom": {"within 5 Å": 1.61, "beyond": 0.75}, "near_atoms_angstrom": {"O237": [0.0, 0.0, 0.0], "W69": [1.05, -1.19, -1.26], "W70": [-1.76, -0.28, -1.12], "Hf192": [0.02, 1.55, 1.46], "W66": [0.74, 1.59, -1.31], "O135": [-2.02, 1.27, 0.58], "O213": [1.77, 0.23, 1.97], "O82": [0.35, -2.64, 0.11], "Hf146": [1.61, -1.91, 1.72], "O85": [-0.74, 0.38, 2.96], "W67": [-2.0, 2.42, -1.15], "O154": [-1.46, -2.29, 2.04], "W74": [-1.42, -2.96, -1.22], "W53": [-0.51, 0.6, -3.45], "W65": [3.32, 0.99, -1.3], "O196": [1.37, 2.87, 2.19], "O158": [-1.15, 3.01, 2.39]}}}, "other_minima_without_the_electronic_search": {"r²SCAN": [{"eV_higher": 0.15, "bonded_to": "three W and one Hf"}, {"eV_higher": 0.32, "bonded_to": "two W and one Hf"}, {"eV_higher": 0.35, "bonded_to": "three W and one Hf"}, {"eV_higher": 0.85, "bonded_to": "three W and two Hf"}]}, "electrons": {"HSE06": {"oxide_edges_nearest_the_defect_in_the_clean_stack_eV": {"valence": -3.96, "conduction": 1.6}, "those_edges_as_the_layer_of_defects_shifts_them_eV": {"valence": -3.91, "conduction": 1.65}, "peaks_that_it_adds_in_that_gap": "none found", "bader_electrons_gained_by_the_electrode": -1.1, "bader_charges": {"O237": -1.29, "W69": 0.4, "W70": 0.51, "Hf192": 2.53, "W66": -0.1}, "their_changes_from_the_clean_stack": {"W69": 0.23, "W70": 0.27, "Hf192": 0.1, "W66": 0.32}, "spin_on_the_near_atoms_muB": 0.0, "shift_of_the_oxide's_bands_eV_by_distance_from_that_interface": {"4 Å": 0.04, "7 Å": 0.03, "10 Å": 0.01, "12 Å": 0.02, "15 Å": 0.01}}, "LAK": {"oxide_edges_nearest_the_defect_in_the_clean_stack_eV": {"valence": -3.3, "conduction": 1.29}, "those_edges_as_the_layer_of_defects_shifts_them_eV": {"valence": -3.25, "conduction": 1.33}, "peaks_that_it_adds_in_that_gap": "none found", "bader_electrons_gained_by_the_electrode": -1.12, "bader_charges": {"O237": -1.3, "W69": 0.39, "W70": 0.5, "Hf192": 2.55, "W66": -0.13}, "their_changes_from_the_clean_stack": {"W69": 0.22, "W70": 0.26, "Hf192": 0.1, "W66": 0.31}, "spin_on_the_near_atoms_muB": 0.06, "shift_of_the_oxide's_bands_eV_by_distance_from_that_interface": {"4 Å": 0.04, "7 Å": 0.02, "10 Å": 0.01, "12 Å": 0.02, "15 Å": 0.01}}, "r²SCAN": {"oxide_edges_nearest_the_defect_in_the_clean_stack_eV": {"valence": -3.22, "conduction": 1.22}, "those_edges_as_the_layer_of_defects_shifts_them_eV": {"valence": -3.18, "conduction": 1.27}, "peaks_that_it_adds_in_that_gap": "none found", "bader_electrons_gained_by_the_electrode": -1.08, "bader_charges": {"O237": -1.26, "W69": 0.4, "W70": 0.5, "Hf192": 2.49, "W66": -0.09}, "their_changes_from_the_clean_stack": {"W69": 0.23, "W70": 0.26, "Hf192": 0.11, "W66": 0.31}, "spin_on_the_near_atoms_muB": 0.0, "shift_of_the_oxide's_bands_eV_by_distance_from_that_interface": {"4 Å": 0.04, "7 Å": 0.02, "10 Å": 0.01, "12 Å": 0.02, "15 Å": 0.01}}, "PBEsol": {"oxide_edges_nearest_the_defect_in_the_clean_stack_eV": {"valence": -2.88, "conduction": 1.01}, "those_edges_as_the_layer_of_defects_shifts_them_eV": {"valence": -2.85, "conduction": 1.04}, "peaks_that_it_adds_in_that_gap": "none found", "bader_electrons_gained_by_the_electrode": -1.03, "bader_charges": {"O237": -1.21, "W69": 0.41, "W70": 0.49, "Hf192": 2.37, "W66": -0.06}, "their_changes_from_the_clean_stack": {"W69": 0.23, "W70": 0.26, "Hf192": 0.11, "W66": 0.31}, "spin_on_the_near_atoms_muB": 0.0, "shift_of_the_oxide's_bands_eV_by_distance_from_that_interface": {"4 Å": 0.03, "7 Å": 0.02, "10 Å": 0.01, "12 Å": 0.02, "15 Å": 0.01}}}, "run_times": ["survey of an interstitial's places with the learned potential PET-MAD (237 atoms): 112 s on 16 vCPUs (Intel Xeon).", "search of the defect's forms with the learned potential PET-MAD (237 atoms): 212 s on 16 vCPUs (Intel Xeon).", "relaxation with r²SCAN, 10 runs (236 to 237 atoms): 138 to 1,194 s each on 16 vCPUs (AMD EPYC, Intel Xeon).", "single point with r²SCAN, 4 runs (236 to 237 atoms): 360 to 1,123 s each on 32 vCPUs (AMD EPYC, Intel Xeon).", "relaxations with a learned potential, and not DFT (237 atoms): 12 s on one shared H100.", "single point with HSE06, 2 runs (236 to 237 atoms): 260 to 273 s each on one H200.", "single point with LAK, 2 runs (236 to 237 atoms): 1,930 to 3,771 s each on 32 vCPUs (AMD EPYC).", "single point with PBEsol, 2 runs (236 to 237 atoms): 424 to 679 s each on 32 vCPUs (AMD EPYC)."]}